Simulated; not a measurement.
{"what": "The passage of one Mo atom through monolayer 1H-MoSe₂ with O in place of one Se of the upper face.", "series": ["Metals through monolayer 1H-MoSe₂ with O in place of one Se of the upper face (the metal changes)", "Mo through openings in monolayer 1H-MoSe₂ (the opening changes)", "Mo through sheets with O in place of one chalcogen of the upper face (the sheet changes)"], "method": "Plane-wave PAW DFT in our DFT code, with a smooth cutoff about 540 eV, Gaussian smearing of 0.01 eV, a dipole correction and a search for lower electronic states at each minimum and top. Structures, and every value that names no other method, are from r²SCAN+rVV10 on Γ alone, at its own lattice constant. The values of HSE06+rVV10, rev-vdW-DF2, RPBE are single points at those structures, and not their own minima or saddles. HSE06's rVV10 has our DFT code's own fitted damping. RPBE has no dispersion. Each value under energies includes the change that r²SCAN+rVV10 gave on a Γ-centred 3×3 k-mesh. The periodic cell is neutral, with one guest, and the sheet free-standing, with no substrate, metal film or field. Energies are static, with no zero-point or thermal terms, and with collinear spin and no spin–orbit coupling.", "search": "The learned potential PET-MAD-S 1.6 proposed the structures: it dropped the atom on up to ten spots of each face (or of one, where they're alike) and put it at 16 random places in the sheet, all within 2.5 Å of the defect's middle, and relaxed 14 ways through, of which 1 had its minima relaxed in DFT. The minima and tops given here were then relaxed in r²SCAN+rVV10, with every atom free and the cell fixed, the tops by a climbing elastic band. The atom was also dropped into the widest channel in r²SCAN+rVV10 itself. The path is the lowest over all those hops, which may be joined through copies by symmetry. Hops that looked far lower than the highest weren't climbed. No path was tried on which the atom stays behind in place of one of the sheet's, so a lower route may exist.", "lab_check": "The barriers are unchecked, as we found no measured one for a metal's passage through a known opening. Against related measurements, mostly on supported sheets or bulk crystals, r²SCAN+rVV10 missed two of our marks. Taking a top under the free atom's energy plus 0.3 eV as passable, it gave 4 of 5 reported outcomes (3 of them inferred with DFT's help), but not the only one that was blocked, Au at bilayer silica. For K on graphene it gave a binding 46% (0.46 eV) stronger, and a height just over 7% lower, than those on graphite, against marks of 25% and 7%. It met our marks on 6 bond lengths in graphene's holes (1.2% off on average; 4 are EXAFS fits of N-doped carbon powders) and on adatoms' sites and magnetism (5 of 6 right, but not Co's site).", "known_errors": "The search can miss a lower path or minimum. A second one, with other random starts and twice the effort, moved 5 of 58 random cases' barriers by over 0.1 eV: one down by 0.4 eV (53%), and four up by 8 to 14%. Another learned potential led DFT to a barrier over 0.1 eV lower in 2 of 27 (by 4 to 5%), and to such a deeper minimum in 1 of 28 (by 7% of its binding). Cells about twice as large moved 10 barriers by 0.05 eV on average (1.5% of their mean, but 45% of the smallest), and their binding energies by up to 7%, though the cases that depend most on the k-mesh weren't among them. In 4 cases VASP, on the same structures, differed by up to 0.02 eV in the barrier (at most 8%) and up to 0.13 eV in the binding energy (29% of that one).", "definitions": "A minimum counts if the guest has pulled none of the sheet's atoms from its place and lies within 3.3 Å of the defect's axis, or else only where no other was found. A landing is the lowest such one that an atom dropped from that side relaxed into, which can lie within the sheet, or at which the proposed paths stopped at over 2.2 Å from the middle on that side, if the way from there has the same top. A barrier is the path's top over that landing, so it leaves out the energy to get away again afterwards. The binding energy is the free atom's and the empty sheet's, less that of the deepest minimum that counts, which needn't lie on the path. A height is over the sheet's middle plane, as that lies about the atom. The solid metal is bcc Mo.", "empty_sheet": {"cell": "Mo27Se53O1", "unstrained_lattice_constant_A": 3.304, "faces_are_alike": false, "widest_straight_channel_radius_to_the_nuclei_A": 1.83, "cell_moment_muB": {"r²SCAN+rVV10": 0.0, "HSE06+rVV10": 0.0, "rev-vdW-DF2": 0.0, "RPBE": 0.0}, "highest_filled_and_lowest_empty_level_from_the_upper_vacuum_eV": {"r²SCAN+rVV10": [-5.63, -4.09], "HSE06+rVV10": [-5.86, -3.95]}, "about": "This is the lowest form that was found from starts near the plain cut. One whose atoms have hopped to other sites could be lower.", "largest_move_as_the_opening_relaxed_A": 0.25}, "free_atom_moment_muB": {"r²SCAN+rVV10": 6.0, "HSE06+rVV10": 6.0, "rev-vdW-DF2": 6.0, "RPBE": 6.0}, "outcome": "A trap lies on the path, out of which the atom has to climb about 2.1 eV in r²SCAN+rVV10, more than the barrier from above. On the way from below the atom meets a trap, out of which it has to climb about 1.8 eV in r²SCAN+rVV10, more than the barrier from that side. A negative barrier means that those single points put the top's structure under the landing's, so that they show no barrier at that structure. In r²SCAN+rVV10 the cell's moment is 4 μB at the upper landing and 2 at the top, so the barrier assumes that the spin changes freely on the way.", "energies": {"barrier_from_above_eV": {"r²SCAN+rVV10": 0.91, "HSE06+rVV10": 0.98, "rev-vdW-DF2": 0.67, "RPBE": 0.63}, "barrier_from_below_eV": {"r²SCAN+rVV10": 0.49, "HSE06+rVV10": 0.55, "rev-vdW-DF2": -0.05, "RPBE": 0.27}, "binding_energy_eV": {"r²SCAN+rVV10": 2.52, "HSE06+rVV10": 2.59, "rev-vdW-DF2": 3.26, "RPBE": 2.06}, "top_over_the_free_atom_eV": {"r²SCAN+rVV10": -0.49, "HSE06+rVV10": -0.48, "rev-vdW-DF2": -1.17, "RPBE": -0.21}, "top_over_the_deepest_minimum_eV": {"r²SCAN+rVV10": 2.03, "HSE06+rVV10": 2.11, "rev-vdW-DF2": 2.09, "RPBE": 1.84}, "deepest_minimum_over_the_solid_metal_eV": {"r²SCAN+rVV10": 3.47}, "top_over_the_solid_metal_eV": {"r²SCAN+rVV10": 5.5}, "deepest_minimum_over_an_adatom_on_the_perfect_sheet_eV": {"r²SCAN+rVV10": -1.55, "HSE06+rVV10": -1.57, "rev-vdW-DF2": -2.14, "RPBE": -1.58}, "top_over_an_adatom_on_the_perfect_sheet_eV": {"r²SCAN+rVV10": 0.47, "HSE06+rVV10": 0.53, "rev-vdW-DF2": -0.06, "RPBE": 0.26}}, "agreement": {"barrier_from_above": "The 4 functionals span 0.35 eV (38% of r²SCAN+rVV10's value), and agree on the sign.", "binding_energy": "The 4 functionals span 1.20 eV (48% of r²SCAN+rVV10's value), and agree on the sign.", "top_over_the_free_atom": "The 4 functionals span 0.96 eV (196% of r²SCAN+rVV10's value), and agree on the sign."}, "landing_from_above": {"height_A": 2.27, "nearest_neighbours_A": {"O": [2.11], "Se": [2.39, 2.66, 2.78], "Mo": [2.61]}, "guest_hirshfeld_moment_muB": 2.75, "guest_bader_charge_e": 0.9, "sheet_bonds_opened": ["Mo–Se from 2.54 to 3.58 Å"], "largest_move_of_a_sheet_atom_A": 0.85, "cell_moment_muB": {"r²SCAN+rVV10": 4.0, "HSE06+rVV10": 4.0, "rev-vdW-DF2": 4.0, "RPBE": 4.0}, "highest_filled_and_lowest_empty_level_from_the_upper_vacuum_eV": {"r²SCAN+rVV10": [-4.58, -4.0], "HSE06+rVV10": [-4.77, -3.87]}}, "landing_from_below": {"height_A": -3.52, "nearest_neighbours_A": {"Se": [2.67, 2.7, 2.7]}, "guest_hirshfeld_moment_muB": 4.6, "guest_bader_charge_e": 0.5, "largest_move_of_a_sheet_atom_A": 0.1, "cell_moment_muB": {"r²SCAN+rVV10": 6.0, "HSE06+rVV10": 6.0, "rev-vdW-DF2": 6.0, "RPBE": 6.0}, "highest_filled_and_lowest_empty_level_from_the_upper_vacuum_eV": {"r²SCAN+rVV10": [-4.49, -4.11], "HSE06+rVV10": [-4.58, -4.0]}}, "deepest_minimum": {"height_A": -1.51, "nearest_neighbours_A": {"Mo": [2.16], "Se": [2.4, 2.4, 2.42]}, "guest_hirshfeld_moment_muB": 0.0, "guest_bader_charge_e": 0.85, "sheet_bonds_opened": ["Mo–Se from 2.54 to 3.54 Å", "Mo–Se from 2.52 to 3.74 Å", "Mo–Se from 2.52 to 3.74 Å"], "largest_move_of_a_sheet_atom_A": 0.99, "cell_moment_muB": {"r²SCAN+rVV10": 0.0, "HSE06+rVV10": 0.0, "rev-vdW-DF2": 0.0, "RPBE": 0.0}, "highest_filled_and_lowest_empty_level_from_the_upper_vacuum_eV": {"r²SCAN+rVV10": [-5.18, -4.02], "HSE06+rVV10": [-5.45, -3.88]}}, "top_of_the_path": {"height_A": -2.47, "nearest_neighbours_A": {"Se": [2.37, 2.39, 2.44], "Mo": [2.56]}, "guest_hirshfeld_moment_muB": 1.8, "guest_bader_charge_e": 0.74, "sheet_bonds_opened": ["Mo–Se from 2.54 to 3.22 Å", "Mo–Se from 2.52 to 3.11 Å"], "largest_move_of_a_sheet_atom_A": 0.64, "cell_moment_muB": {"r²SCAN+rVV10": 2.0, "HSE06+rVV10": 2.0, "rev-vdW-DF2": 2.0, "RPBE": 2.0}, "highest_filled_and_lowest_empty_level_from_the_upper_vacuum_eV": {"r²SCAN+rVV10": [-5.03, -4.37], "HSE06+rVV10": [-5.34, -4.21]}, "energy_of_bending_the_sheet_alone_eV": 2.59}, "path": {"about": "From above to below, in r²SCAN+rVV10, without the finer mesh. Energies count from the landing from above, and the images' include the smearing's entropy.", "steps": [{"minimum_eV": 0.0, "height_A": 2.27, "nearest_neighbours_A": {"O": [2.11], "Se": [2.39, 2.66, 2.78], "Mo": [2.61]}}, {"hop": "climbed", "top_eV": 0.44, "images_height_A": [2.27, 1.9, 1.53, 1.46, 1.42], "images_eV": [0.0, 0.16, 0.44, -0.32, -0.48], "images_cell_moment_muB": [4.0, 2.0, 2.0, 0.0, 0.0]}, {"minimum_eV": -0.48, "height_A": 1.42, "nearest_neighbours_A": {"O": [1.98], "Mo": [2.27, 2.77, 2.95], "Se": [2.47, 2.62, 2.65]}}, {"hop": "climbed", "top_eV": 0.35, "images_height_A": [1.42, 1.4, 0.99, 0.75, 0.36, -0.04], "images_eV": [-0.48, 0.02, 0.07, 0.24, 0.35, -0.1], "images_cell_moment_muB": [0.0, 0.0, 0.0, 0.0, 2.0, 0.0]}, {"minimum_eV": -0.1, "height_A": -0.04, "nearest_neighbours_A": {"O": [2.06], "Mo": [2.47, 2.58, 2.65], "Se": [2.51, 2.56, 2.62, 2.66, 2.67]}}, {"hop": "climbed", "top_eV": 0.65, "images_height_A": [-0.04, 0.1, -0.2, -0.42, -0.63, -1.0, -1.04, -1.5, -2.01], "images_eV": [-0.1, 0.41, -0.01, 0.41, 0.65, 0.64, -0.2, -0.38, -0.91], "images_cell_moment_muB": [0.0, 0.0, 0.0, 0.0, 0.0, 0.0, 0.0, 0.0, 0.0], "its_dips_relaxed": [{"minimum_eV": -0.1, "height_A": -0.26, "nearest_neighbours_A": {"O": [1.94], "Se": [2.42, 2.66, 2.66], "Mo": [2.46, 2.81, 2.81]}}]}, {"minimum_eV": -0.91, "height_A": -2.01, "nearest_neighbours_A": {"Se": [2.27, 2.61, 2.61], "Mo": [2.58, 2.58, 3.07]}}, {"hop": "climbed", "top_eV": 0.48, "images_height_A": [-2.01, -1.88, -1.59, -1.06, -0.93, -0.43, -1.51], "images_eV": [-0.91, -0.23, 0.48, 0.27, 0.16, -0.26, -1.15], "images_cell_moment_muB": [0, 0, 0, 0, 0, 0, 0]}, {"minimum_eV": -1.15, "height_A": -1.51, "nearest_neighbours_A": {"Mo": [2.16], "Se": [2.4, 2.4, 2.42]}}, {"hop": "climbed", "top_eV": 0.9, "images_height_A": [-1.51, -1.67, -1.96, -2.47, -2.93, -3.52], "images_eV": [-1.15, -0.94, 0.46, 0.9, 0.56, 0.44], "images_cell_moment_muB": [0.0, 0.0, 0.0, 2.0, 4.0, 6.0]}, {"minimum_eV": 0.44, "height_A": -3.52, "nearest_neighbours_A": {"Se": [2.67, 2.7, 2.7]}}], "crosses_this_far_from_the_axis_A": 1.6}, "structures": {"about": "Cartesian positions in Å, from r²SCAN+rVV10, of the guest and of 24 of the sheet's atoms about its way.", "cell": [[14.866, 8.583, 0.0], [-14.866, 8.583, 0.0], [0.0, 0.0, 17.0]], "empty": ["Mo 3.28 -1.89 -0.03", "Mo 1.55 0.89 -0.09", "Se 3.20 0.01 1.62", "Se 3.30 0.01 -1.68", "Se -4.94 2.85 1.67", "Se -4.96 2.86 -1.65", "Mo -1.55 0.89 -0.10", "O 0.00 0.00 0.93", "Se 0.00 0.00 -1.90", "Mo -3.29 3.79 0.00", "Se -1.61 2.77 1.62", "Se -1.66 2.85 -1.68", "Mo 0.00 3.79 -0.03", "Se 1.61 2.77 1.62", "Se 1.66 2.85 -1.68", "Mo -3.28 -1.90 -0.03", "Se -1.59 -2.78 1.62", "Se -1.64 -2.86 -1.68", "Mo 0.00 -1.78 -0.10", "Se 1.59 -2.78 1.62", "Se 1.64 -2.86 -1.68", "Mo -4.93 0.96 0.00", "Se -3.20 0.01 1.62", "Se -3.30 0.01 -1.68"], "landing_from_above": ["Mo -1.44 -0.04 2.22", "Mo 3.32 -1.90 -0.10", "Mo 1.67 0.91 -0.20", "Se 3.26 0.01 1.54", "Se 3.39 0.00 -1.79", "Se -4.97 2.89 1.73", "Se -4.96 2.82 -1.58", "Mo -1.38 0.90 -0.21", "O 0.19 0.02 0.89", "Se 0.11 -0.04 -1.98", "Mo -3.30 3.76 0.06", "Se -1.57 2.68 1.63", "Se -1.69 2.89 -1.72", "Mo 0.00 3.79 -0.06", "Se 1.65 2.76 1.54", "Se 1.67 2.89 -1.76", "Mo -3.34 -1.85 0.16", "Se -1.53 -2.66 1.76", "Se -1.70 -2.80 -1.58", "Mo 0.08 -1.80 -0.12", "Se 1.66 -2.78 1.59", "Se 1.65 -2.89 -1.73", "Mo -5.01 0.96 0.12", "Se -3.83 -0.14 2.17", "Se -3.31 0.02 -1.52"], "landing_from_below": ["Mo -1.75 1.01 -3.64", "Mo 3.28 -1.89 -0.03", "Mo 1.56 0.90 -0.11", "Se 3.20 0.01 1.62", "Se 3.32 0.01 -1.69", "Se -4.94 2.85 1.67", "Se -4.98 2.88 -1.66", "Mo -1.55 0.90 -0.15", "O 0.00 0.00 0.87", "Se 0.06 -0.03 -1.98", "Mo -3.31 3.80 -0.01", "Se -1.61 2.75 1.58", "Se -1.66 2.90 -1.73", "Mo 0.02 3.79 -0.03", "Se 1.61 2.77 1.62", "Se 1.68 2.86 -1.69", "Mo -3.28 -1.91 -0.03", "Se -1.59 -2.78 1.62", "Se -1.63 -2.88 -1.69", "Mo 0.00 -1.80 -0.11", "Se 1.59 -2.78 1.62", "Se 1.65 -2.88 -1.69", "Mo -4.94 0.97 -0.01", "Se -3.19 0.02 1.58", "Se -3.35 -0.01 -1.73"], "deepest_minimum": ["Mo -1.63 0.94 -1.27", "Mo 3.33 -1.92 -0.07", "Mo 1.69 0.84 -0.15", "Se 3.28 -0.02 1.59", "Se 3.42 -0.01 -1.74", "Se -4.97 2.87 1.59", "Se -5.01 2.89 -1.69", "Mo -1.32 0.76 0.86", "O 0.33 -0.19 0.98", "Se 0.32 -0.19 -2.13", "Mo -3.35 3.88 -0.06", "Se -1.71 3.03 1.75", "Se -1.66 3.25 -1.91", "Mo -0.02 3.84 -0.02", "Se 1.59 2.73 1.59", "Se 1.66 2.86 -1.67", "Mo -3.34 -1.90 -0.02", "Se -1.57 -2.75 1.59", "Se -1.65 -2.87 -1.67", "Mo 0.12 -1.89 -0.15", "Se 1.66 -2.83 1.59", "Se 1.72 -2.96 -1.74", "Mo -5.03 0.96 -0.06", "Se -3.48 -0.03 1.75", "Se -3.64 -0.19 -1.91"], "top_of_the_path": ["Mo -1.63 0.85 -2.68", "Mo 3.29 -1.90 -0.05", "Mo 1.59 0.88 -0.19", "Se 3.17 0.01 1.59", "Se 3.40 0.01 -1.71", "Se -4.95 2.83 1.66", "Se -4.98 2.90 -1.66", "Mo -1.54 1.08 -0.13", "O -0.04 0.00 0.65", "Se 0.43 -0.28 -2.30", "Mo -3.35 3.86 0.02", "Se -1.63 2.87 1.63", "Se -1.66 3.09 -1.71", "Mo 0.03 3.85 -0.01", "Se 1.60 2.72 1.59", "Se 1.68 2.89 -1.70", "Mo -3.30 -1.95 -0.13", "Se -1.59 -2.74 1.53", "Se -1.64 -2.94 -1.76", "Mo 0.02 -1.86 -0.22", "Se 1.56 -2.76 1.57", "Se 1.71 -2.97 -1.72", "Mo -4.96 0.96 -0.06", "Se -3.16 0.02 1.47", "Se -3.65 -0.22 -2.00"]}, "run_times": ["relaxation with r²SCAN+rVV10 in our DFT code (3 atoms): 7 s on 8 vCPUs (AMD EPYC).", "starting structures, relaxed by the learned potential PET-MAD-S 1.6 (81 atoms): 52 s on 4 vCPUs (AMD EPYC).", "r²SCAN+rVV10 relaxations in our DFT code, with searches for lower electronic states, 18 runs (81 to 82 atoms): 172 to 2,028 s each on 16 vCPUs (AMD EPYC, Intel Xeon).", "a search for resting places and paths, by the learned potential PET-MAD-S 1.6 (82 atoms): 2,587 s on 8 vCPUs (AMD EPYC).", "r²SCAN+rVV10 climbing elastic band in our DFT code, with a search for lower electronic states at its top, 5 runs (82 atoms): 1,751 to 5,114 s each on 16 vCPUs (AMD EPYC).", "single points in our DFT code, with searches for lower electronic states, by r²SCAN+rVV10, rev-vdW-DF2, RPBE, 6 runs (1 to 82 atoms): 38 to 1,745 s each on 16 vCPUs (AMD EPYC, Intel Xeon).", "HSE06+rVV10 single point in our DFT code, started from r²SCAN+rVV10's, with searches for lower electronic states, 6 runs (1 to 82 atoms): 14 to 97 s each on one H200.", "single points in our DFT code, with searches for lower electronic states, by r²SCAN+rVV10 (81 atoms): 316 s on 16 vCPUs (AMD EPYC).", "r²SCAN+rVV10 relaxation of the solid metal in our DFT code (1 atoms): 10 s on 8 vCPUs (AMD EPYC)."]}